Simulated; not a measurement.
{"formula": "ScH3", "space_group": "Fm-3m", "property": "orbital make-up of the electronic states", "method": {"name": "r²SCAN, with Löwdin's projections of the states", "program": "our DFT code", "known_error": "In our tests on 61 crystals, our DFT code and VASP agreed within 0.05 eV on a centre and 1 point on a share nine times in ten, but another choice of orbitals often changes a share by 10 to 60% of itself, and typically moves a centre by 0.1 eV, or by 0.3 for an early metal's d and 0.7 for a metal's p."}, "notes": ["Our DFT code projects the states on free atoms' orbitals, made orthogonal by Löwdin's method, and our own script averages over energy, so counts and shares are approximate.", "A shell's centre is the mean energy of the middle 80% of its filled states, over all its element's atoms, and its marks are the means around their 10% and 90% points. Its count includes its share of the bonds, so a formally empty shell has one too.", "Energies are from the Fermi level, and states are counted down to −12 eV, or −17 for Sc 3d. A shell may have gaps between its marks, so its centre is a mean and needn't be a level. Weight in a distant band can pull a mark far out, and the centre too.", "Densities of states are of both spins, and are converged to about 5%, except beside narrow peaks and in dips. Those at the Fermi level are averaged over about 0.1 eV, so beside a steep edge they take in its tail.", "The rest of the states lies in shells that aren't named, such as most elements' outer s, or in no orbital, as between the atoms. Most metals' empty p shells aren't projected on, so their neighbours' counts and shares take in part of that weight.", "The d shell of Sc is wide enough to take in part of the neighbours' states, so its weight in the filled states and at the Fermi level can be too high."], "caution": "The crystal's structure or ground state is in some doubt; see the notes after the results.", "values": {"filled_shells": {"Sc 3d": {"electrons_per_atom": 2.0, "centre_eV": -5.04, "lower_mark_eV": -7.4, "upper_mark_eV": -1.6}, "H 1s": {"electrons_per_atom": 1.2, "centre_eV": -6.25, "lower_mark_eV": -9.3, "upper_mark_eV": -2.9}}, "states_at_the_fermi_level_per_eV_per_atom": 0.19, "mean_states_per_eV_per_atom_in_ranges_from_the_fermi_level": {"−1.5 to 0 eV": 0.049, "−0.3 to 0 eV": 0.072, "0 to 0.3 eV": 0.31, "0 to 1.5 eV": 0.41}, "shares_at_the_fermi_level_percent": {"Sc 3d": 96, "H 1s": 3, "the rest": 2}, "states_at_the_fermi_level_per_eV_per_atom_of_its_element": {"Sc 3d": 0.72, "H 1s": 0.007}}, "structure": {"cell": {"a": 4.747}, "sites": [["Sc", "4a", 0, 0, 0], ["H", "4b", 0.5, 0.5, 0.5], ["H", "8c", 0.25, 0.25, 0.25]], "relaxed_in": "r²SCAN", "starting_structure": "a calculated one from the Materials Cloud three-dimensional crystals database, as copied in the data set Massive Atomic Diversity"}, "ground_state": {"method": "r²SCAN", "program": "our DFT code", "energy_above_hull_meV_per_atom": 114, "magnetic_order": "none"}, "notes_on_the_results": {"notes": ["Within 1.5 eV of the Fermi level the density of states, per eV and atom and averaged over about 0.1 eV, is highest (0.62) at +0.80 eV. Within 1.5 eV of the Fermi level it is lowest (0.031) at −0.35 eV.", "The remaining notes are on the crystal's structure and ground state.", "The crystal lies 114 meV per atom above another structure of this formula, one built by analogy with a form of YH₃, in space group P6_3cm."]}, "run_times": {"this_property": ["Our DFT code, r²SCAN single point with density of states (4 atoms, 13×13×13 k-mesh, 24×24×24 k-mesh for the density of states): 3 s on 4 vCPUs (AMD EPYC)."]}}